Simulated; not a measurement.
{"property": "formation energy and charge levels of a defect in a 2D semiconductor or insulator", "host": "monolayer WSe₂ (2H) under 2% biaxial compression", "formula": "WSe2", "defect": "an adatom of O", "symbol": "O_ad", "series": ["Adatoms on monolayer WSe₂ under 2% biaxial compression, with what is put in changing", "O_ad in monolayer WSe₂, with the biaxial strain changing"], "method": "Plane-wave PAW DFT in our DFT code, on a free-standing monolayer that repeats only in its plane, with no symmetry and no vibrations. r²SCAN+rVV10 made 80 rough relaxations in a cell of 48 sites at one k-point, from different sites, remade bonds, random moves and net spins, and from the lowest neutral shapes among 120 relaxations in the learned potential PET-MAD and in another. r²SCAN+rVV10 relaxed the lowest few at each charge in the main cell of 108 sites at Γ, and HSE06, which has no dispersion here, relaxed the lowest few of those, and each charge's shape at the next. r²SCAN+rVV10 also tried HSE06's lowest. rev-vdW-DF2 relaxed only r²SCAN+rVV10's lowest, or failing that HSE06's. Each of these three functionals has its own lattice, which is strained and held. Forces were brought under 0.025 eV/Å. The charges from −2 to +2 were tried. The screened hybrid is a single point on HSE06's structure. It is r²SCAN with a share of exact exchange that follows the sheet's calculated screening, from 7% at short range to 100% at long range. Spin–orbit coupling is only in the values that name it, which are single points with any moment along the normal. Each listed charge's lowest state in the main cell was tested by our DFT code's search for lower electronic states. A charged cell is corrected to a lone defect by our own form of the dielectric-slab correction (after Komsa and others, Phys. Rev. X 4, 031044), with r²SCAN+rVV10's static polarisabilities and the far atoms' potentials.", "lab_check_and_known_error": "This kind missed its lab check for levels, sites and ionisation energies, and passed it for the type of doping. The levels were measured by tunnelling in Mo and W dichalcogenides on substrates, while these sheets are free, and are themselves uncertain by 0.1 to 0.35 eV. With spin–orbit shifts added, HSE06's one-electron levels missed 21 measured depths by 0.30 eV on average (14% of the gap, against a mark of 10%), mostly by being shallower, and ordered 87% of clearly different pairs rightly. Its charge transition levels missed 12 by 0.29 eV (15%), the screened hybrid's by 0.27 (14%), and both ordered only 55% rightly. HSE06 had the measured type of doping in 24 of 26 cases, and the site, shape or spin in 10 of 14, some of them measured on thicker crystals, and two hosts' ionisation energies missed by 3% on average. Before doubtful measurements were set aside those were 25 of 29, 10 of 15 and, for three hosts, 6%. No formation energy was checked against a measurement. In r²SCAN+rVV10, and mostly in Mo and W dichalcogenides, a cell about twice as large moved formation energies and levels by 0.02 eV on average (under 1% of the mean energy or gap), though a shallow carrier's can move by 0.2. In that functional VASP repeated 49 formation energies to 0.02 eV on average (0.7% of their mean size), and 99 levels to under 0.01 eV (0.3% of the gap). In 59 cases from across this kind, a search with three times the starts found an HSE06 state that was over 0.1 eV lower (4% of a typical gap) at 10 of 195 charges, by up to 0.85 eV, though at none in a Mo or W dichalcogenide.", "definitions": "A defect counts as named while its guests stay near their sites and no other atom leaves its own by most of a bond. Other defects of the same atoms, such as swaps, weren't searched in full. Charge transition levels are thermodynamic, between the lowest shapes and spins found at each charge, and include the weakly screened energy of charging a sheet in vacuum. Of the band gaps, only the screened hybrid's and G₀W₀'s have that energy too, so a level just beyond another method's edge (a negative depth) can be inside a free sheet's gap. The screened hybrid's depths can be a few tenths of an eV too large, as its gap is mostly wider than G₀W₀'s and lacks spin–orbit coupling. A substrate or a dielectric would narrow the gap, and make donors and acceptors shallower. A carrier spreads over the cell if its mean weight on the outer half of the atoms is over 60% of that on all. A charge that is only such a carrier isn't counted, and a method that doesn't hold a charge has no value for its levels. A defect that is positive at mid-gap acts as a donor, and one that is negative as an acceptor, while a neutral one may still be a deep trap. There two charges are given where a level lies within 0.1 eV, and a neutral defect's spread carrier counts as given up. The screening length is 2π times the in-plane polarisability. One-electron levels are Kohn–Sham eigenvalues above that method's valence band, aligned by the far atoms with no charge correction. They're among the ten bands on either side of the last filled one, less those that spread over the cell. Without spin or spin–orbit coupling each holds two electrons. HSE06's solid reservoirs have r²SCAN+rVV10's cells, which are scaled to its own minimum unless they hold layers, chains or molecules. In a limit that is rich in one of the host's elements, the monolayer sets the other's, and no further compound is considered. A method in which the monolayer is unstable against its elements has no such limits. Heights count from the bent sheet, and nearest atoms are in Å from the defect's middle, with z along the normal. Moments are Hirshfeld's. A small v is a vacancy.", "notes": ["In HSE06 and r²SCAN+rVV10 neutral O_ad is metastable, since the same atoms are lower as another defect, which is described at the end. No barrier between them was calculated, and no other neutral value is of that form.", "At the charge +2, r²SCAN+rVV10 didn't hold a further hole at the defect.", "At the charge +1, HSE06 didn't hold a further hole at the defect.", "In HSE06 the level to the charge -2 lies well inside the conduction band, and isn't listed.", "In the screened hybrid the charge -1 is stable over less than 0.15 eV, which is within the method's error."], "host_values": {"lattice_constants_Å": {"HSE06": [3.221], "r²SCAN+rVV10": [3.233], "rev-vdW-DF2": [3.238]}, "bonds_in_HSE06_Å": {"W–Se": [2.51]}, "band_gap_eV": {"HSE06": 2.15, "screened hybrid": 2.67, "r²SCAN+rVV10": 1.77, "rev-vdW-DF2": 1.55, "r²SCAN+rVV10 with spin–orbit coupling": 1.42}, "valence_band_from_the_vacuum_eV": {"HSE06": -5.4, "screened hybrid": -5.7, "r²SCAN+rVV10": -5.26, "rev-vdW-DF2": -5.24, "r²SCAN+rVV10 with spin–orbit coupling": -5.03}, "static_screening_length_in_r²SCAN+rVV10_Å": 43.5, "formation_energy_eV_per_formula_unit": {"HSE06": -1.9, "r²SCAN+rVV10": -1.58, "rev-vdW-DF2": -1.44}}, "formation_energy_when_neutral_eV": {"caution": "Some of these results are doubtful; see the notes after them.", "from O₂ gas": {"HSE06": 0.71, "r²SCAN+rVV10": 0.48, "rev-vdW-DF2": 0.41}, "notes_on_the_results": {"caution": ["At the charge 0 the same atoms were 0.9 eV lower as another defect, in HSE06, which isn't counted."]}}, "energy_released_as_the_free_neutral_atom_joins_the_sheet_eV": {"HSE06": 2.0, "r²SCAN+rVV10": 2.35, "rev-vdW-DF2": 2.68}, "charge_with_the_Fermi_level_at_mid_gap": {"HSE06": "0", "screened hybrid": "0", "r²SCAN+rVV10": "0", "rev-vdW-DF2": "0"}, "charges_stable_within_the_gap": {"HSE06": [0], "screened hybrid": [0, -1]}, "charge_transition_levels": [{"transition": "(0/-1)", "caution": "Some of these results are doubtful; see the notes after them.", "from_the_vacuum_eV": {"HSE06": -3.03, "screened hybrid": -3.13, "r²SCAN+rVV10": -3.22, "rev-vdW-DF2": -3.4, "r²SCAN+rVV10 with spin–orbit coupling": -3.23}, "above_the_valence_band_eV": {"HSE06": 2.37, "screened hybrid": 2.57, "r²SCAN+rVV10": 2.05, "rev-vdW-DF2": 1.84, "r²SCAN+rVV10 with spin–orbit coupling": 1.8}, "below_the_conduction_band_eV": {"HSE06": -0.22, "screened hybrid": 0.1, "r²SCAN+rVV10": -0.28, "rev-vdW-DF2": -0.29, "r²SCAN+rVV10 with spin–orbit coupling": -0.37}, "notes_on_the_results": {"caution": ["At the charge 0 the same atoms were 0.9 eV lower as another defect, in HSE06, which isn't counted. At the charge -1 the same atoms were 0.6 eV lower as another defect, in r²SCAN+rVV10's rough search, which isn't counted."]}}], "agreement_of_the_methods": "HSE06, r²SCAN+rVV10 and rev-vdW-DF2 agree on the sign of the formation energy from the elements, and span 0.30 eV, or 42% of the largest. HSE06, screened hybrid, r²SCAN+rVV10 and rev-vdW-DF2 agree on its charge at mid-gap. From the vacuum, the 4 functionals' (0/-1) levels span 0.37 eV, or 17% of HSE06's gap.", "states": [{"charge": 0, "method": "HSE06", "net_spin_μB": 0, "structure": "One O lies 1.50 Å beyond the sheet's outer plane of atoms, in line with a site of Se along the normal, with 1 Se at 1.64 Å.", "Bader_charges_e": ["O -0.99"], "one_electron_levels_in_the_gap_eV": {"HSE06": [], "r²SCAN+rVV10 with spin–orbit coupling": []}, "nearest_atoms": ["O 0.00 0.00 3.17", "Se 0.00 0.00 1.53", "Se -1.61 -2.79 1.68", "Se -3.22 0.00 1.68", "Se 1.61 -2.79 1.68", "Se -1.61 2.79 1.68", "Se 3.22 0.00 1.68", "Se 1.61 2.79 1.68", "W 0.00 -1.91 -0.03", "W -1.66 0.96 -0.03", "W 1.66 0.96 -0.03"]}, {"charge": -1, "method": "HSE06", "net_spin_μB": 1, "structure": "One O lies 1.66 Å beyond the sheet's outer plane of atoms, in line with a site of Se along the normal, with 1 Se at 1.66 Å.", "largest_moments_μB": ["O 0.10", "W 0.08", "W 0.08", "W 0.08", "Se 0.06", "Se 0.06"], "Bader_charges_e": ["O -1.01"], "one_electron_levels_in_the_gap_eV": {"HSE06": ["1.75: up, filled, 48% on W, 45% on Se, 6% on O"], "r²SCAN+rVV10 with spin–orbit coupling": ["1.30: filled"]}, "charge_correction_eV": 0.87, "nearest_atoms": ["O 0.00 0.00 3.34", "Se 0.00 0.00 1.68", "Se 1.61 2.78 1.69", "Se 3.22 0.00 1.69", "Se -1.61 2.78 1.69", "Se 1.61 -2.79 1.69", "Se -3.22 0.00 1.69", "Se -1.61 -2.79 1.69", "W 1.57 0.91 0.00", "W -1.58 0.91 0.00", "W 0.00 -1.82 0.00"]}], "lowest_neutral_shapes_of_the_search": [{"method": "r²SCAN+rVV10, roughly, in the small cell", "above_the_lowest_eV": 0.0, "net_spin_μB": 0, "structure": "One O lies 1.51 Å beyond the sheet's outer plane of atoms, in line with a site of Se along the normal, with 1 Se at 1.65 Å."}, {"method": "r²SCAN+rVV10, roughly, in the small cell", "above_the_lowest_eV": 0.98, "net_spin_μB": 0, "structure": "One O lies 0.37 Å beyond the sheet's outer plane of atoms, with 1 Se at 1.72 Å and 1 W at 2.12 Å. Of the host's atoms, these have drawn apart: Se–W from 2.52 to 3.15 Å."}], "the_same_neutral_atoms_as_another_defect": {"lower_by_eV": {"HSE06": 0.95, "r²SCAN+rVV10": 1.11}, "method": "HSE06", "net_spin_μB": 0, "structure": "One Se lies 2.15 Å beyond the sheet's outer plane of atoms, in line with a site of Se along the normal, with 1 Se at 2.24 Å. One O lies 0.70 Å inwards from a site of Se, with 3 W at 2.04 Å."}, "run_times": ["r²SCAN+rVV10 single point in our DFT code (48 atoms): 22 s on 4 vCPUs (AMD EPYC).", "r²SCAN+rVV10 rough relaxations of the search, up to eight in turn, in our DFT code, 13 runs (49 atoms): 198 to 5,784 s each on 4 vCPUs (AMD EPYC, Intel Xeon).", "relaxations with a learned potential, and not DFT (49 atoms): 9 s on one shared H100.", "relaxations with the learned potential PET-MAD, and not DFT (49 atoms): 72 s on 16 vCPUs (Intel Xeon).", "r²SCAN+rVV10 single point in our DFT code, 5 runs (108 to 109 atoms): 49 to 171 s each on 16 vCPUs (AMD EPYC, Intel Xeon).", "r²SCAN+rVV10 relaxation in our DFT code, 6 runs (109 atoms): 76 to 324 s each on 16 vCPUs (AMD EPYC, AMD EPYC 9755, Intel Xeon).", "HSE06 single point in our DFT code (108 atoms): 577 s on 16 vCPUs (AMD EPYC 9755).", "HSE06 relaxation in our DFT code, 3 runs (109 atoms): 498 to 1,339 s each on 16 vCPUs (AMD EPYC 9755, Intel Xeon).", "HSE06 relaxation in our DFT code, 4 runs (109 atoms): 17 to 26 s each on one H100.", "r²SCAN+rVV10 search for a lower electronic state in our DFT code, 4 runs (109 atoms): 533 to 1,562 s each on 16 vCPUs (AMD EPYC, Intel Xeon).", "HSE06 search for a lower electronic state in our DFT code, 4 runs (109 atoms): 56 to 80 s each on one H100.", "screened hybrid single point in our DFT code (108 atoms): 33 s on one H100.", "screened hybrid single point with a search for a lower electronic state in our DFT code, 3 runs (109 atoms): 58 to 174 s each on one H100.", "rev-vdW-DF2 single point in our DFT code (108 atoms): 48 s on 16 vCPUs (Intel Xeon).", "rev-vdW-DF2 relaxation with a search for a lower electronic state in our DFT code, 3 runs (109 atoms): 257 to 397 s each on 16 vCPUs (Intel Xeon).", "r²SCAN+rVV10 spin–orbit single point in our DFT code (108 atoms): 20 s on one H100.", "r²SCAN+rVV10 spin–orbit single point with a search for a lower electronic state in our DFT code, 3 runs (109 atoms): 24 to 54 s each on one H100."]}